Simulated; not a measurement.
{"formula": "Na3PaPu3Se8", "space_group": "R-3m", "property": "magnetic ground state among collinear orders", "method": {"name": "r²SCAN+rVV10", "program": "dft", "known_error": "On compounds of Ce, Yb and the actinides in our tests, it told rightly whether a magnet has a net moment or is an antiferromagnet in 29 of 41, and gave moments to 30 of 43 that have no magnetic order."}, "notes": ["The moments are spins alone, and a site's is that within a sphere whose radius is about 0.4 of its atom's shortest bond.", "A label such as Se1 counts that element's sites, in the structure's order.", "The values with spin–orbit coupling rest on a further run, with no atom moved and the spins started along c. All the others leave it out. A small change in an actinide's spin doesn't show that the coupling matters little.", "Few compounds of Pa have been made, so a missing competing phase is likelier than usual.", "A partly filled 5f shell has several states in r²SCAN, and a calculation can end in one that is up to 0.1 eV per atom above the lowest, with another gap and another ranking of the magnetic orders.", "The moments on protactinium and plutonium are the spins alone, without the orbital moment, which opposes the spin and is usually as large or larger. The real moments on protactinium and plutonium, and their order, may be quite different, or they may vanish. With five 5f electrons plutonium's real moment is about 1 μB at most, and with six it is zero, so a larger spin here doesn't mean a larger real moment.", "r²SCAN puts the filled 5f levels of protactinium and plutonium too high and the empty ones too low, so the real gap may be much wider than r²SCAN's."], "caution": "Some of these results are doubtful; see the notes after them.", "values": {"magnetic_order": "ferromagnetic", "kind_of_order_is_decided_in_this_method": false, "net_moment_μB_per_formula_unit": 16.0, "magnetisation_T": 0.44, "site_moments_μB": {"Pa": 0.88, "Pu": 4.85, "Se1": -0.07, "Se2": -0.06}, "with_spin_orbit": {"sizes_of_spin_moments_μB": {"Pa": 0.8, "Pu": 4.67}, "net_spin_moment_μB_per_formula_unit": 15.5}, "without_it_on_the_same_k_points": {"sizes_of_spin_moments_μB": {"Pa": 0.88, "Pu": 4.85}, "net_spin_moment_μB_per_formula_unit": 16.0}, "list_of_orders": [{"order": "parallel spins", "energy_meV_per_magnetic_atom": 0}, {"order": "spins opposed in none of the Pa–Pu pairs at 4.23 Å, none of the Pu–Pu pairs at 4.23 Å and all of the Pa–Pu pairs at 7.22 Å", "energy_meV_per_magnetic_atom": 0.3}, {"order": "spins opposed in 1/3 of the Pa–Pu pairs at 4.23 Å, 1/3 of the Pu–Pu pairs at 4.23 Å and 1/3 of the Pa–Pu pairs at 7.22 Å", "energy_meV_per_magnetic_atom": 12.6}]}, "structure": {"cell": {"a": 8.452, "c": 20.395}, "sites": [["Na", "9d", 0.5, 0, 0.5], ["Pa", "3a", 0, 0, 0], ["Pu", "9e", 0.5, 0, 0], ["Se", "6c", 0, 0, 0.2548], ["Se", "18h", 0.1626, 0.8374, 0.0775]], "relaxed_in": "r²SCAN+rVV10", "starting_structure": "a calculated one from the Alexandria database"}, "ground_state": {"method": "r²SCAN+rVV10", "program": "dft", "energy_above_hull_meV_per_atom": 18}, "notes_on_the_results": {"notes": ["By their coarse meshes of k-points, the list's energies can be several meV off.", "The magnetic order is undecided, since the lowest states are too close to rank with confidence. One of them has opposed spins and no net moment, and the values are for another.", "This is the lowest state found from 16 collinear starts. The list's distances and energies, per Pa or Pu atom, are from rougher runs with fewer k-points, on the structure relaxed from parallel spins. With the full k-points, and relaxed only where that promised a gain, the best other state lies 0.3 meV per Pa or Pu atom higher. The list leaves out further states, from +12.6 up."]}}